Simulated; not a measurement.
{"formula": "Ba2PdSn6", "space_group": "P-3m1", "property": "optical response and colour of a metal", "method": {"name": "r²SCAN", "program": "dft", "known_error": "In our tests on 21 metals, its reflectance near 633 nm missed the measured one by 4 percentage points in the median, but by 19 to 28 in copper, TiN and AuAl₂, and in an earlier test by 38 in VN."}, "notes": ["The spectrum is that of independent particles, without local fields or spin–orbit coupling. The free electrons' damping isn't calculated, but taken as 0.1 eV. The transitions between bands are smeared by 0.1 eV, and their lifetimes, which would smooth peaks and dips, are left out.", "A reflectance is a flat surface's at normal incidence, and the colour is that of its mirror reflection in daylight. They and ε are means over polarisations. The film is free-standing and has that mean ε, and the sunlight is AM1.5G. The sphere is far smaller than the wavelength, and a value for a range is a mean over photon energy.", "The lowest plasmon is taken as the first energy at which ε₁ rises through zero with an ε₂ under 2, or under 5 if that zero is sharp. The strongest peak of energy loss can lie far higher. Over 8 eV ε₁ often grazes zero, so the plasmon can be many eV wide, and another zero could have counted. Its energy hasn't been tested against measurement.", "The remaining notes are on the crystal's structure and ground state.", "r²SCAN puts grey tin, the reference for Sn, about 0.1 eV per atom too far below white tin, the metal (against the real difference in Mehl et al., arXiv:2010.07168). So a metal's formation energy can be about 0.1 eV too high for each Sn atom, as our fit to measured intermetallics also finds, with a wide scatter. That changes its energy above the hull only where elemental Sn is a competing phase."], "values": {"unscreened_plasma_energy_of_free_electrons_eV": 3.8, "least_unscreened_plasma_energy_over_polarisations_eV": 3.23, "polarisation_of_plasmon_and_onset": "across c", "lowest_plasmon_eV": 11.46, "interband_onset_eV": null, "reflectance_percent": {"450 nm": 59, "550 nm": 59, "633 nm": 59, "650 nm": 59}, "permittivity_at_633_nm": {"ε1": -3.5, "ε2": 21}, "interband_ε2": {"0.5 eV": 46, "0.75 eV": 55, "1 eV": 44, "1.25 eV": 30, "1.5 eV": 28, "2 eV": 21, "3 eV": 14, "5 eV": 6.2}, "plasmonic_quality_−ε1/ε2_at_633_nm": 0.16, "colour_CIELAB": {"L*": 81, "a*": 1, "b*": 1, "C*": 1}, "sunlight_absorbed_by_an_opaque_piece_percent": 39, "daylight_through_a_10_nm_film_percent": 23, "width_of_hyperbolic_range_eV": 0.0, "absorption_of_a_small_sphere_in_water_um2_per_um3": {"400 to 700 nm": 15, "700 to 1350 nm": 4.6}, "mean_interband_ε2_from_800_to_2500_nm": 41}, "structure": {"cell": {"a": 7.037, "c": 6.126}, "sites": [["Ba", "2d", "1/3", "2/3", 0.168], ["Pd", "1a", 0, 0, 0], ["Sn", "6i", 0.1623, 0.8377, 0.685]], "relaxed_in": "r²SCAN", "starting_structure": "a calculated one from the Alexandria database"}, "ground_state": {"method": "r²SCAN", "program": "dft", "energy_above_hull_meV_per_atom": 51, "magnetic_order": "none"}, "notes_on_the_results": {"notes": ["The free electrons' plasma energy is 3.80 eV (4.1 across c and 3.2 along c). The plasmon is given for light polarised across c, where the crystal conducts best. That polarisation's ε₁ first rises through zero at 0.55 eV, but with an ε₂ of 64 that is too damped to count as a plasmon. The lowest zero that is sharp, or has little loss, is the plasmon at 11.46 eV.", "Up to 8 eV, the mean ε₂ of the transitions between bands has a local peak of 55 at 0.8 eV. For light polarised across c, the ε₂ of the transitions between bands is already over 1 at 0.3 eV, the lowest energy that is looked at, so no onset is given. A clear window, in which it stays under 1 just above the plasmon, is looked for only where the plasmon lies under 5 eV.", "At 633 nm, by axis, ε is −9.7 + 22i across c and 8.9 + 20i along c. Depending on the polarisation, it reflects 65% across c and 48% along c, a contrast of 16 points by the unrounded values.", "The absorption of a small sphere of it in water has no strong, clear peak between 0.5 and 5 eV, but rises to 87 μm² per μm³ by 5 eV. The sphere's plasmon needs ε₁ near −3.5 and a small ε₂.", "From 0.78 eV to 2.82 eV, ε₁ is negative for one polarisation and positive for another, and that is the widest of several such stretches. But to count as hyperbolic it has to be larger in size than ε₂ in both, and no such range is 0.05 eV wide. Within that stretch it comes nearest at 2.20 eV, where ε is −9.2 + 18i across c and 8.9 + 19i along c."]}, "run_times": {"this_property": ["r²SCAN single point with independent-particle optics (9 atoms, 252 k-points, 149 bands, k·p interpolation between the k-points): 96 s on 4 vCPUs (AMD EPYC)."]}}